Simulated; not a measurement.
{"formula": "Ba4In6Bi7", "space_group": "Im-3m", "property": "electric field gradients and quadrupole couplings", "method": {"name": "r²SCAN+rVV10", "program": "dft", "known_error": "In our tests on 74 crystals, 83 quadrupole couplings of various elements lay typically 10% from the measured ones, and within 25% four times in five, though small ones can be far off."}, "notes": ["The gradients are for atoms at rest. Vzz is the tensor's principal value of largest size. A coupling is the size of eQVzz/h, for the isotope's tabulated quadrupole moment Q (Stone, IAEA, INDC(NDS)-0833, 2021, and for Bi arXiv:2503.19488). A site's number counts its element's sites in the structure's order. The gradients are calculated with harder PAW data than usual, which can change the gradients at elements other than Bi by about a tenth.", "Spin–orbit coupling is left out, which can move the gradients at and beside In and Bi. In our tests it moved some heavy elements' by next to nothing, and Bi's in Bi₂Se₃ by over half."], "caution": "Some of these results are doubtful; see the notes after them.", "structure": {"cell": {"a": 10.429}, "sites": [["Ba", "8c", 0.25, 0.25, 0.25], ["In", "12e", 0.3218, 0, 0], ["Bi", "2a", 0, 0, 0], ["Bi", "12d", 0.25, 0, 0.5]], "relaxed_in": "r²SCAN+rVV10", "starting_structure": "a calculated one from the Alexandria database"}, "values": {"sites": {"Ba": {"Vzz_1e21_V_per_m2": 7.59, "asymmetry": 0.0, "isotope": "137Ba", "quadrupole_coupling_size_MHz": 43.3, "highest_NQR_line_MHz": 21.7}, "In": {"Vzz_1e21_V_per_m2": null}, "Bi1": {"Vzz_1e21_V_per_m2": 0.0}, "Bi2": {"Vzz_1e21_V_per_m2": 45.8, "asymmetry": 0.0, "Vzz_axis": "along ⟨100⟩", "isotope": "209Bi", "quadrupole_coupling_size_MHz": 467, "highest_NQR_line_MHz": 77.9}}}, "ground_state": {"method": "r²SCAN+rVV10", "program": "dft", "energy_above_hull_meV_per_atom": 54, "magnetic_order": "none"}, "notes_on_the_results": {"notes": ["In 10²¹ V/m², Vzz comes out as +0.18 (asymmetry 0.00) at In. That isn't given as a value, since it changes much with the k-points.", "By Löwdin's projections, Bi2's p orbital along the axis of Vzz holds 0.94 electrons, and the two across it 1.15 each on average. These counts move charge from anions to cations, so they compare only between sites with like neighbours, and to about 0.03 electron. In our tests such counts followed large changes of a gradient, but not always those of about 10%.", "At Ba, a coarser mesh of k-points may change the gradient by up to a quarter, or by 0.04 × 10²¹ V/m² where it is small."]}, "run_times": {"this_property": ["r²SCAN+rVV10 single point with electric field gradients, 2 runs (17 atoms, 800 eV cutoff): 53 s (6×6×6 k-mesh) and 62 s (7×7×7 k-mesh) on 16 vCPUs (Intel Xeon).", "r²SCAN+rVV10 single point (17 atoms, 6×6×6 k-mesh): 23 s on 16 vCPUs (Intel Xeon).", "Together these used 37 vCPU-minutes."]}}